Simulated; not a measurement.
{"material": "amorphous Ca₀.₇Al₀.₃O₁.₁₅ on 4H-SiC", "family": "amorphous insulators on GaN and silicon carbide", "design": {"channel": "4H-SiC", "host": "Ca", "guest": "Al", "share": 0.3, "nitrogen": 0}, "what": "one cell of amorphous Ca₀.₇Al₀.₃O₁.₁₅", "formula": "Al16Ca38O62", "method": "Quenched from the melt with the learned potential PET-MAD, which also gave the vibrations, and relaxed with its cell in r²SCAN (our DFT code). The gap with vibrations is from one snapshot, so its difference from the gap at rest is noisy. A gap is at Γ. It passes over one filled level for every 20 anions, and up to as many empty ones that are spread over fewer than ten atoms. Our DFT code is version 0.2.0, and VASP is version 6.6.1, in our patched build r10. PET-MAD gives forces in two ways, as the gradient of its energy and by a quicker direct prediction, which needn't agree with it. This cell was quenched with the gradient, and the glasses in the method's own check against measurements with the direct forces. The optical permittivity is from r²SCAN in VASP.", "check_against_measurements": {"summary": "Barriers for holes were compared with 18 photoemission values from three groups, mostly of simple oxides on GaN. A change of insulator within one group's values was 0.63 eV off, against 1.03 eV for predicting no change, but among the metal oxides alone it was hardly better than predicting no change. Barriers for electrons failed the same check (1.6 eV off, no better than no change), and oxynitrides, the interface's own dipole and the other properties are unchecked.", "properties": {"barrier for holes": {"bar": "missed, with an error in a change of 0.63 eV, where 0.5 was allowed and predicting no change gives 1.03", "least_change_taken_as_resolved": "0.65 eV"}}, "failed": {"barrier for electrons": "an error in a change of 1.63 eV, against a bar of 0.50 and 1.60 for predicting no change"}}, "known_limit": "Against 12 measured cases on GaN and SiC, ten of this method's conduction edges were within about 0.8 eV, as often high as low. MgO's was about 3 eV too low, and that of an oxide of Al and Ti 1.5 eV too high. So a change in the barrier for electrons between insulators was no better than predicting none.", "caveats": ["By our own rule, a cell is partly crystallised if its cations' strongest Bragg peak is over half a perfect crystal's. Glassy ones have 0.15 to 0.4 of it, and some lie between.", "The hybrid's gaps of these glasses can miss those of real films by about 2 eV either way. Silica's is 9.9 eV against a measured 8.9 (Afanas'ev and Stesmans, 2000), and MgO's barriers on GaN are 2.3 eV for holes and 0.1 for electrons, against a measured 1.2 and 2.8 (Supardan and colleagues, 2019)."], "quench_ps": 13.8, "partly_crystallised": false, "density_g_cm3": 2.891, "optical_permittivity_zz": 3.027, "gap_ev": {"r2scan": 3.598, "hse06": 4.56, "dielectric_dependent_pbe0": 6.004, "dielectric_dependent_pbe0_with_vibrations": 5.79}, "cations": {"Al": {"anions_around": 4.062, "median_bond_angstrom": 1.77}, "Ca": {"anions_around": 5.368, "median_bond_angstrom": 2.356}}, "largest_force_left_ev_angstrom": 0.031, "structure_from_learned_potential": {"lattice_angstrom": [[11.941, 0.0, 0.0], [0.0, 11.941, 0.0], [0.0, 0.0, 11.941]], "sites_fractional": [["O", 0.6896, 0.7708, 0.1218], ["Ca", 0.6751, 0.2571, 0.6103], ["O", 0.5525, 0.4314, 0.6373], ["Al", 0.9013, 0.903, 0.8337], ["Al", 0.0396, 0.8355, 0.1702], ["O", 0.5345, 0.1529, 0.1784], ["Ca", 0.9814, 0.3408, 0.2583], ["Al", 0.7427, 0.267, 0.3258], ["Al", 0.5187, 0.7385, 0.693], ["O", 0.4274, 0.1208, 0.7496], ["O", 0.9286, 0.7738, 0.2471], ["Ca", 0.2361, 0.3066, 0.2346], ["O", 0.166, 0.5702, 0.6782], ["O", 0.854, 0.0141, 0.9188], ["Ca", 0.827, 0.7658, 0.6002], ["O", 0.3095, 0.78, 0.9044], ["O", 0.9946, 0.7515, 0.5065], ["Ca", 0.4256, 0.1174, 0.029], ["O", 0.8615, 0.6309, 0.7196], ["O", 0.4586, 0.2377, 0.5423], ["O", 0.1291, 0.3773, 0.8045], ["Ca", 0.6113, 0.5983, 0.0016], ["O", 0.6675, 0.145, 0.3667], ["Al", 0.3915, 0.66, 0.9089], ["O", 0.8029, 0.27, 0.1917], ["O", 0.6998, 0.5158, 0.1593], ["Al", 0.3661, 0.8665, 0.5887], ["Al", 0.2344, 0.474, 0.7675], ["O", 0.3488, 0.2698, 0.9478], ["Ca", 0.5315, 0.7446, 0.2124], ["Ca", 0.7018, 0.9169, 0.9925], ["Al", 0.6725, 0.5133, 0.3036], ["Ca", 0.4935, 0.3413, 0.8292], ["O", 0.1422, 0.8648, 0.2776], ["O", 0.8511, 0.1646, 0.6266], ["Ca", 0.0824, 0.2638, 0.9538], ["O", 0.2876, 0.9869, 0.0554], ["O", 0.4321, 0.654, 0.0534], ["O", 0.0445, 0.8706, 0.8264], ["Ca", 0.1714, 0.0582, 0.1854], ["Ca", 0.6951, 0.5345, 0.7263], ["O", 0.9901, 0.4742, 0.5059], ["Ca", 0.1121, 0.0014, 0.6929], ["O", 0.5549, 0.6004, 0.3269], ["Ca", 0.1451, 0.7167, 0.8408], ["O", 0.4876, 0.8806, 0.6922], ["Ca", 0.9875, 0.4935, 0.715], ["Ca", 0.8346, 0.6518, 0.1192], ["Ca", 0.9839, 0.6225, 0.3703], ["O", 0.1241, 0.2999, 0.4012], ["O", 0.0068, 0.6003, 0.8964], ["O", 0.3027, 0.1274, 0.3053], ["Ca", 0.0954, 0.5648, 0.0657], ["Ca", 0.5219, 0.5877, 0.509], ["O", 0.419, 0.3702, 0.2118], ["O", 0.6379, 0.2266, 0.8086], ["O", 0.8039, 0.4112, 0.6255], ["O", 0.1875, 0.6376, 0.3927], ["O", 0.8498, 0.3155, 0.4143], ["Ca", 0.3794, 0.9359, 0.8314], ["Ca", 0.1144, 0.9681, 0.9627], ["O", 0.4082, 0.7163, 0.5888], ["Ca", 0.8858, 0.1191, 0.0885], ["O", 0.9519, 0.5055, 0.1663], ["O", 0.7787, 0.5605, 0.9289], ["O", 0.64, 0.6918, 0.6237], ["Ca", 0.1839, 0.4652, 0.4933], ["Ca", 0.3615, 0.4377, 0.0372], ["O", 0.5455, 0.4295, 0.9781], ["Al", 0.5724, 0.0936, 0.7831], ["Ca", 0.4736, 0.2511, 0.3455], ["Ca", 0.1845, 0.1287, 0.448], ["O", 0.0152, 0.0532, 0.5191], ["O", 0.8296, 0.7895, 0.8964], ["O", 0.3767, 0.451, 0.4648], ["Ca", 0.3883, 0.9607, 0.3381], ["O", 0.2694, 0.8553, 0.4637], ["O", 0.1082, 0.7573, 0.068], ["Al", 0.3942, 0.1193, 0.6051], ["Ca", 0.2584, 0.2233, 0.7849], ["Ca", 0.9938, 0.8993, 0.4079], ["Ca", 0.6173, 0.9771, 0.5078], ["O", 0.0857, 0.2217, 0.1447], ["O", 0.5124, 0.6651, 0.8234], ["O", 0.2472, 0.136, 0.6147], ["Ca", 0.589, 0.3402, 0.1343], ["O", 0.3553, 0.7691, 0.2662], ["O", 0.7853, 0.5481, 0.3988], ["O", 0.6423, 0.0693, 0.6569], ["O", 0.4221, 0.9995, 0.5215], ["O", 0.8793, 0.9339, 0.6908], ["O", 0.6365, 0.3704, 0.3328], ["O", 0.8092, 0.9383, 0.4712], ["Al", 0.6291, 0.0646, 0.2439], ["Al", 0.8446, 0.4477, 0.4902], ["Al", 0.4265, 0.3775, 0.5827], ["Ca", 0.3628, 0.5392, 0.2852], ["O", 0.9, 0.2646, 0.9544], ["O", 0.5512, 0.0137, 0.9081], ["O", 0.2231, 0.4801, 0.1645], ["O", 0.1269, 0.1098, 0.8494], ["O", 0.0117, 0.9724, 0.1267], ["O", 0.5758, 0.9351, 0.3059], ["O", 0.2521, 0.8766, 0.6855], ["Al", 0.2354, 0.77, 0.349], ["Al", 0.8721, 0.0278, 0.5778], ["O", 0.2947, 0.549, 0.8812], ["Ca", 0.8217, 0.1687, 0.8173], ["Al", 0.8731, 0.6524, 0.8633], ["Ca", 0.8274, 0.4087, 0.0428], ["Ca", 0.9804, 0.2585, 0.5354], ["Ca", 0.2924, 0.7989, 0.0891], ["Ca", 0.7627, 0.8706, 0.2698], ["Ca", 0.1704, 0.7272, 0.5763], ["O", 0.7395, 0.0167, 0.1603], ["O", 0.3323, 0.3869, 0.6962]]}, "structure_after_r2scan": {"lattice_angstrom": [[12.011, -0.079, -0.029], [-0.079, 11.86, 0.196], [-0.029, 0.196, 11.887]], "sites_fractional": [["O", 0.6881, 0.7707, 0.1226], ["Ca", 0.6744, 0.2585, 0.6091], ["O", 0.5519, 0.4316, 0.6353], ["Al", 0.9006, 0.9003, 0.835], ["Al", 0.0388, 0.8402, 0.1732], ["O", 0.5352, 0.1514, 0.1776], ["Ca", 0.9831, 0.3408, 0.2629], ["Al", 0.7442, 0.2655, 0.3294], ["Al", 0.5189, 0.7378, 0.6938], ["O", 0.4265, 0.1201, 0.7521], ["O", 0.9253, 0.778, 0.2468], ["Ca", 0.2362, 0.3098, 0.2391], ["O", 0.1658, 0.5736, 0.6761], ["O", 0.8575, 0.0131, 0.9173], ["Ca", 0.8242, 0.7657, 0.5963], ["O", 0.3096, 0.7751, 0.9061], ["O", 0.9883, 0.7535, 0.5018], ["Ca", 0.4287, 0.1166, 0.0257], ["O", 0.8632, 0.6322, 0.7208], ["O", 0.4557, 0.2393, 0.5406], ["O", 0.1285, 0.3751, 0.796], ["Ca", 0.6126, 0.5977, 0.0011], ["O", 0.6666, 0.1416, 0.3679], ["Al", 0.392, 0.6562, 0.9108], ["O", 0.8067, 0.2691, 0.1962], ["O", 0.7027, 0.5144, 0.1588], ["Al", 0.3634, 0.8628, 0.5902], ["Al", 0.2354, 0.4742, 0.7639], ["O", 0.3465, 0.2683, 0.9451], ["Ca", 0.5294, 0.7475, 0.2093], ["Ca", 0.7049, 0.9188, 0.9946], ["Al", 0.6749, 0.513, 0.3038], ["Ca", 0.4928, 0.3423, 0.8264], ["O", 0.1417, 0.8685, 0.2794], ["O", 0.8513, 0.162, 0.628], ["Ca", 0.0828, 0.2668, 0.9514], ["O", 0.2873, 0.9863, 0.048], ["O", 0.4328, 0.6478, 0.0565], ["O", 0.0431, 0.8696, 0.8251], ["Ca", 0.1766, 0.0623, 0.1792], ["Ca", 0.6975, 0.5335, 0.7275], ["O", 0.9909, 0.4722, 0.5081], ["Ca", 0.1119, 0.0001, 0.6929], ["O", 0.5602, 0.6018, 0.3245], ["Ca", 0.1498, 0.7184, 0.8302], ["O", 0.4831, 0.8792, 0.6953], ["Ca", 0.9884, 0.4943, 0.7145], ["Ca", 0.8354, 0.6589, 0.1137], ["Ca", 0.9811, 0.6228, 0.3671], ["O", 0.1253, 0.3003, 0.4035], ["O", 0.0112, 0.5983, 0.8961], ["O", 0.3022, 0.1275, 0.3043], ["Ca", 0.0958, 0.5702, 0.069], ["Ca", 0.523, 0.5916, 0.5075], ["O", 0.4209, 0.3694, 0.2111], ["O", 0.638, 0.2266, 0.8089], ["O", 0.8039, 0.4109, 0.63], ["O", 0.18, 0.639, 0.3923], ["O", 0.8498, 0.3137, 0.4199], ["Ca", 0.3798, 0.9338, 0.8342], ["Ca", 0.1079, 0.9664, 0.9623], ["O", 0.4116, 0.716, 0.5874], ["Ca", 0.8872, 0.1214, 0.091], ["O", 0.9534, 0.511, 0.1726], ["O", 0.7802, 0.558, 0.9299], ["O", 0.6401, 0.6948, 0.6245], ["Ca", 0.1858, 0.4676, 0.4944], ["Ca", 0.3613, 0.4331, 0.0353], ["O", 0.5449, 0.4278, 0.976], ["Al", 0.5717, 0.0937, 0.7841], ["Ca", 0.4749, 0.2463, 0.3446], ["Ca", 0.1849, 0.126, 0.4482], ["O", 0.0141, 0.0527, 0.5204], ["O", 0.8355, 0.7844, 0.9073], ["O", 0.3765, 0.456, 0.4605], ["Ca", 0.3888, 0.9603, 0.3387], ["O", 0.2709, 0.8529, 0.4625], ["O", 0.1053, 0.7632, 0.072], ["Al", 0.3947, 0.1174, 0.6059], ["Ca", 0.2567, 0.2221, 0.7823], ["Ca", 0.9884, 0.9049, 0.4033], ["Ca", 0.6161, 0.9761, 0.5101], ["O", 0.0875, 0.2274, 0.1465], ["O", 0.513, 0.6636, 0.8265], ["O", 0.2481, 0.1308, 0.6159], ["Ca", 0.5903, 0.3416, 0.1356], ["O", 0.3536, 0.7683, 0.2651], ["O", 0.7864, 0.5479, 0.3998], ["O", 0.6351, 0.0726, 0.6552], ["O", 0.4205, 0.9997, 0.5216], ["O", 0.8729, 0.9275, 0.6912], ["O", 0.6385, 0.3681, 0.3351], ["O", 0.8075, 0.9402, 0.471], ["Al", 0.6306, 0.0633, 0.2444], ["Al", 0.846, 0.4458, 0.493], ["Al", 0.4259, 0.379, 0.5789], ["Ca", 0.3691, 0.5403, 0.2776], ["O", 0.9013, 0.2689, 0.956], ["O", 0.5522, 0.0102, 0.9105], ["O", 0.2264, 0.4827, 0.1622], ["O", 0.1194, 0.1124, 0.8473], ["O", 0.0132, 0.979, 0.1287], ["O", 0.5747, 0.932, 0.3065], ["O", 0.2473, 0.8686, 0.6856], ["Al", 0.2346, 0.7705, 0.3479], ["Al", 0.8715, 0.0268, 0.5783], ["O", 0.2969, 0.5448, 0.8783], ["Ca", 0.8235, 0.1739, 0.8183], ["Al", 0.8776, 0.6501, 0.8645], ["Ca", 0.8326, 0.4111, 0.0479], ["Ca", 0.985, 0.2581, 0.541], ["Ca", 0.2897, 0.7976, 0.0877], ["Ca", 0.7581, 0.8654, 0.2737], ["Ca", 0.1599, 0.7294, 0.5701], ["O", 0.7405, 0.0163, 0.1624], ["O", 0.3307, 0.3887, 0.6912]]}, "run_times": ["r²SCAN and HSE06 on the channel's crystal in our DFT code (8 atoms): 8 s on 16 vCPUs (Intel Xeon).", "melt and quench of the insulator on the channel with PET-MAD, 10 runs (294 atoms): 1,070 to 1,887 s each on 16 vCPUs (AMD EPYC, Intel Xeon).", "r²SCAN relaxation of the stack in our DFT code, 10 runs (390 atoms): 226 to 689 s each on 16 vCPUs (AMD EPYC, Intel Xeon).", "melt, quench and vibrations of the glass with PET-MAD, on its energy's gradient, 6 runs (116 atoms): 3,372 to 3,442 s each on 4 vCPUs (Intel Xeon).", "r²SCAN relaxation of the glass in our DFT code, 6 runs (116 atoms): 75 to 754 s each on 16 vCPUs (AMD EPYC, Intel Xeon).", "levels of the glass in our DFT code, once with HSE06 and twice with dielectric-dependent PBE0, 6 runs (116 atoms): 292 to 798 s each on 16 vCPUs (AMD EPYC, Intel Xeon)."]}